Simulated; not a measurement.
{"formula": "Fe4O3F5", "space_group": "Pc", "property": "refractive index and optical absorption", "method": {"name": "r²SCAN+U by independent particles, moved to HSE06's gap, without excitons, local fields, phonons or spin–orbit coupling", "program": "dft", "known_error": "We have no test on magnets, and in our tests on 54 other crystals with direct gaps over 1.2 eV, it missed the refractive index measured below the gap by 3% on average."}, "notes": ["In a magnet one shift for all transitions is crude, and those within an ion's own shell, which colour many such crystals, are missing.", "The onsets share the error of HSE06's gap. In our tests on 44 magnetic insulators of 3d metals, HSE06 missed the measured gap, mostly an edge of absorption, by 0.7 eV on average, and was usually too wide.", "Coordinates of k are in the reciprocal axes of the conventional cell.", "The remaining notes are on the crystal's structure and ground state.", "In our tests on five chlorides and bromides, the gap in r²SCAN with a U was up to 1.5 eV too narrow. We have tested no fluoride, whose gap may be several eV too narrow.", "r²SCAN+U can choose the wrong magnetic order, or give one to a crystal that really has none."], "caution": "Some of these results are doubtful; see the notes after them.", "values": {"refractive_index_at_long_wavelengths": 2.01, "electronic_permittivity": 4.03, "refractive_index_at_589_nm": 2.28, "refractive_index_at_589_nm_by_polarisation": {"along b": 2.07, "at 32° from a": 2.15, "at 25° from c": 2.58}, "birefringence_at_long_wavelengths": 0.121, "birefringence_at_589_nm": 0.511, "abbe_number": null, "onset_of_direct_absorption_at_1_per_μm_eV": 1.62, "onset_above_band_gap_eV": 0.03, "onset_of_direct_absorption_at_10_per_μm_eV": 2.22, "direct_absorption_at_589_nm_per_μm": 0.49, "efficiency_of_an_ideal_solar_cell_0.5_μm_thick_by_direct_absorption_percent": 17.4}, "structure": {"cell": {"a": 5.551, "b": 4.642, "c": 10.514, "beta": 96.69}, "sites": [["Fe", "2a", 0, 0.1926, 0], ["Fe", "2a", 0.2431, 0.2297, 0.7528], ["Fe", "2a", 0.4848, 0.2744, 0.5333], ["Fe", "2a", 0.7424, 0.2659, 0.2698], ["O", "2a", 0.2144, 0.0391, 0.5961], ["O", "2a", 0.5163, 0.4543, 0.7098], ["O", "2a", 0.969, 0.0338, 0.8345], ["F", "2a", 0.0084, 0.4558, 0.1853], ["F", "2a", 0.2599, 0.4401, 0.935], ["F", "2a", 0.4783, 0.0537, 0.3501], ["F", "2a", 0.7164, 0.0636, 0.0903], ["F", "2a", 0.7841, 0.4576, 0.4473]], "relaxed_in": "r²SCAN+U (U = 2.5 eV on Fe)", "starting_structure": "a calculated one from the Materials Project"}, "ground_state": {"method": "r²SCAN+U", "program": "dft", "energy_above_hull_meV_per_atom": 60, "magnetic_order": "antiferromagnetic"}, "notes_on_the_results": {"notes": ["Every transition is moved up by 0.56 eV, which makes the least direct gap 1.62 eV, as in HSE06. The band gap in HSE06 is 1.59 eV, and without phonons nothing is absorbed between the two.", "The transition across r²SCAN+U's least direct gap, at the zone-boundary point k = (0.5, 0.5, 0), is forbidden or nearly so: its Kane energy 2|p|²/m is under 0.01 eV. No transition at that point up to 3.0 eV higher has a mean Kane energy of 1 eV.", "Some polarisation reaches 1 per μm at 1.62 eV, but from 2.50 to 2.69 eV none does, and only at 2.99 eV do they all. The first polarisation lies at 26° from c and the last at 22° from a, 79° apart. In between, the strongest absorption falls back to 0.00 per μm, at 2.58 eV.", "Up to 9 eV, the mean ε₂, smoothed by 0.1 eV, has 5 peaks, of which the lowest in energy and the most prominent are 1.8 at 2.3 eV, 3.5 at 3.8 eV, 3.3 at 4.8 eV and 2.3 at 6.6 eV.", "Light of 589 nm lies above the direct gap, so the index there is the real part of a complex one, which we haven't tested and which can change fast with the wavelength. The mean index doesn't rise from 656 nm to 486, where it is 2.29 and 2.04, so it has no Abbe number.", "Sunlight (AM1.5G) offers 25.9 mA/cm² above the band gap of 1.59 eV, of which a film 500 nm thick on a mirror, with no reflection at its front, absorbs 14.9. With only the radiative loss of a perfect absorber with that gap, a film's efficiency would be 17.4%.", "A weaker band lies below the main absorption, and the onset at 1 per μm may be either's.", "The remaining notes are on the crystal's structure and ground state.", "Another structure of this formula, one from the Materials Project in space group Imm2, lies 23 meV per atom below the crystal."]}, "run_times": {"this_property": ["HSE06 single point with band energies (24 atoms, 24 k-points, bands at 4 k-points, spin-polarised): 1.7 min on 16 vCPUs (Intel Xeon).", "r²SCAN+U single point with independent-particle optics (24 atoms, 144 k-points, 72-point k-mesh for the optics, 220 bands, k·p interpolation between the k-points, spin-polarised): 3.5 min on 16 vCPUs (Intel Xeon).", "r²SCAN+U single point with independent-particle optics (24 atoms, 144 k-points, 1 k-point for the optics, 70 empty bands, spin-polarised): 9.1 min on 16 vCPUs (Intel Xeon).", "Together these used 3.8 vCPU-hours."]}}